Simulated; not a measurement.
{"formula": "Pb2TeS", "space_group": "R-3m", "property": "band gap", "method": {"name": "HSE06, without phonons or spin–orbit coupling, but for the values that name the coupling", "program": "dft", "known_error": "In our tests on 56 compounds of Tl, Pb or Bi, HSE06 without spin–orbit coupling missed the measured gap by 0.5 eV on average, and was usually too wide."}, "notes": ["The change that spin–orbit coupling makes to the gap is from HSE06 made self-consistent with it.", "The gap with the coupling is the one to compare with measurement.", "In our tests on 16 gaps under 4 eV, HSE06 with the coupling was 0.2 eV narrower than measured on average, and it can be 1 eV narrower in an ionic crystal.", "Coordinates of k are in the reciprocal axes of the conventional cell.", "The remaining notes are on the crystal's structure and ground state.", "The ground state's two gaps alone don't show whether spin–orbit coupling has inverted the bands."], "caution": "Some of these results are doubtful; see the notes after them.", "structure": {"cell": {"a": 4.396, "c": 21.479}, "sites": [["Pb", "6c", 0, 0, 0.2414], ["Te", "3a", 0, 0, 0], ["S", "3b", 0, 0, 0.5]], "relaxed_in": "r²SCAN+rVV10", "starting_structure": "a calculated one from the Materials Project"}, "values": {"band_gap_eV": 0.96, "gap_type": "indirect", "valence_top_at": "Γ", "conduction_bottom_at": "zone-boundary point k = (0, 0.5, 1)", "least_direct_gap_eV": 0.99, "least_direct_gap_at": "zone-boundary point k = (0, 0.5, 1)", "band_gap_with_spin_orbit_eV": 0.26, "gap_type_with_spin_orbit": "indirect, but nearly direct", "least_direct_gap_with_spin_orbit_eV": 0.28}, "ground_state": {"method": "r²SCAN+rVV10", "program": "dft", "energy_above_hull_meV_per_atom": 23, "band_gap_eV": 0.79, "band_gap_with_spin_orbit_eV": 0.13, "magnetic_order": "none"}, "notes_on_the_results": {"notes": ["In so narrow a gap the coupling may have inverted the bands, which this calculation doesn't check."]}, "run_times": {"this_property": ["HSE06 single point with band energies (4 atoms, 108 k-points, bands at 1 k-point): 9 s on 16 vCPUs (AMD EPYC).", "HSE06+SOC single point (4 atoms, 108 k-points): 35 s on 16 vCPUs (AMD EPYC).", "HSE06+SOC single point with band energies, 3 runs (4 atoms, 108 k-points, bands at 3 k-points): 47 to 49 s each on 16 vCPUs (AMD EPYC), summing to 2.4 min.", "Together these used 50 vCPU-minutes."]}}